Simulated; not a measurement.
{"formula": "Ag3Sn", "space_group": "Pm-3m", "property": "optical response and colour of a metal", "method": {"name": "r²SCAN", "program": "dft", "known_error": "In our tests on 21 metals, its reflectance near 633 nm missed the measured one by 4 percentage points in the median, but by 19 to 28 in copper, TiN and AuAl₂, and in an earlier test by 38 in VN."}, "notes": ["The spectrum is that of independent particles, without local fields or spin–orbit coupling. The free electrons' damping isn't calculated, but taken as 0.1 eV. The transitions between bands are smeared by 0.1 eV, and their lifetimes, which would smooth peaks and dips, are left out.", "A reflectance is a flat surface's at normal incidence, and the colour is that of its mirror reflection in daylight. They and ε are means over polarisations. The film is free-standing and has that mean ε, and the sunlight is AM1.5G. The sphere is far smaller than the wavelength, and a value for a range is a mean over photon energy. The dip is the lowest clear local minimum from 390 to 750 nm, and its place is only rough.", "r²SCAN puts the filled d bands of Ag too high, so any transitions from them begin too low, in a true metal by some tenths of an eV.", "The lowest plasmon is taken as the first energy at which ε₁ rises through zero with an ε₂ under 2, or under 5 if that zero is sharp.", "The remaining notes are on the crystal's structure and ground state.", "r²SCAN puts grey tin, the reference for Sn, about 0.1 eV per atom too far below white tin, the metal (against the real difference in Mehl et al., arXiv:2010.07168). So a metal's formation energy can be about 0.1 eV too high for each Sn atom, as our fit to measured intermetallics also finds, with a wide scatter. That changes its energy above the hull only where elemental Sn is a competing phase."], "caution": "The crystal's structure or ground state is in some doubt; see the notes after the results.", "structure": {"cell": {"a": 4.227}, "sites": [["Ag", "3c", 0, 0.5, 0.5], ["Sn", "1a", 0, 0, 0]], "relaxed_in": "r²SCAN", "starting_structure": "a calculated one from the Alexandria database"}, "values": {"unscreened_plasma_energy_of_free_electrons_eV": 8.09, "lowest_plasmon_eV": null, "interband_onset_eV": null, "reflectance_percent": {"450 nm": 63, "550 nm": 61, "633 nm": 80, "650 nm": 82}, "permittivity_at_633_nm": {"ε1": -14, "ε2": 7.3}, "dip_in_reflectance": {"wavelength_nm": 510, "reflectance_percent": 54}, "interband_ε2": {"0.5 eV": 48, "0.75 eV": 41, "1 eV": 16, "1.25 eV": 12, "1.5 eV": 12, "2 eV": 6.5, "3 eV": 9.0, "5 eV": 4.2}, "plasmonic_quality_−ε1/ε2_at_633_nm": 1.9, "colour_CIELAB": {"L*": 84, "a*": 13, "b*": 2, "C*": 13}, "sunlight_absorbed_by_an_opaque_piece_percent": 21, "daylight_through_a_10_nm_film_percent": 39, "absorption_of_a_small_sphere_in_water_um2_per_um3": {"400 to 700 nm": 20, "700 to 1350 nm": 2.2}, "mean_interband_ε2_from_800_to_2500_nm": 24}, "ground_state": {"method": "r²SCAN", "program": "dft", "energy_above_hull_meV_per_atom": 43, "magnetic_order": "none"}, "notes_on_the_results": {"notes": ["The mean ε₁ first rises through zero at 8.45 eV, but with an ε₂ of 2.1 that is too damped to count as a plasmon. With such a loss a zero counts only if its width is under a fifth of its energy, and this one's width is more than that energy. The mean ε has no plasmon up to 21 eV.", "Up to 8 eV, the mean ε₂ of the transitions between bands has local peaks of 13 at 2.6 eV and 4.5 at 4.7 eV. It is already over 1 at 0.3 eV, the lowest energy that is looked at, so no onset is given.", "Between 0.5 and 5 eV, a small sphere of it in water absorbs with its most prominent peak at 4.13 eV, where its cross-section for each volume is 120 μm² per μm³ and ε is −3.0 + 3.6i. The sphere's plasmon needs ε₁ near −3.5 and a small ε₂.", "The remaining notes are on the crystal's structure and ground state.", "Another structure of this formula, one built by analogy in space group Cmcm, lies 25 meV per atom below the crystal.", "Another structure of this formula, a measured one (COD 9011118) in space group Pmmn, lies 23 meV per atom below the crystal."]}, "run_times": {"this_property": ["r²SCAN single point with independent-particle optics (4 atoms, 864 k-points, 23 empty bands): 89 s on 4 vCPUs (AMD EPYC)."]}}